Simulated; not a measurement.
{"series": "Core levels after a step on amorphous HfO₂ with 6.7 OH per nm²: ZrL₄ binds at O–H and loses L as HL", "what_changes": "the ligand L", "about": "These values are gathered from the members' own records, and the series may have further members that aren't given here. A pair of members is compared in the methods that have both. The methods disagree on it if two put it in opposite orders, each by more than any stated margin, and it's otherwise too close to tell if one is within that margin. Signs are counted likewise. A percentage is null where the mean size is within the margin. Agreement between methods doesn't show that they're right.", "quantities": [{"quantity": "Zr 3d5/2 binding energy from the clean face's vacuum level, in eV", "methods_and_checks": ["Plane-wave PAW DFT in VASP 6.6.1, as the difference of total energies with and without a core hole, corrected on a surface for the hole's periodic images. Each functional takes the same structure, which r²SCAN+rVV10 in our DFT code relaxed, mostly from a learned potential's proposal. Each element's binding energies are tied to one measured line, so the functionals' agreement on their size shows little, and it's their changes between members that test them. The runs have a frozen core, and on our test molecules r²SCAN's 2p shifts of Al, Si, P and S were on average 6 to 7% larger than all-electron PySCF's, by up to 0.6 eV, and some metals' were off by as large a share or more. A small shift whose initial- and final-state parts nearly cancel can be off by a larger one. A member with unlike atoms of an element gives the sort that its note names. Unless the quantity names an element, that atom can be of another element from one member to the next, as the one that binds comes first. Outside metals each face has its own zero, its vacuum level, so a change of binding energy between faces includes that of their potentials, and spectra wouldn't show it as it stands. Members can differ in their site and coverage, and their own records have the known errors."], "members": [{"member": "Cl", "note": "3d5/2 of Zr in Cl3Zr, bonded to 3 Cl, and to 2 O of the surface; its sort is unchecked against measurements", "r²SCAN": 186.43, "HSE06": 186.45, "PBEsol": 186.04}, {"member": "NMe₂", "note": "3d5/2 of Zr in C6H18N3Zr, bonded to 3 N, and to 3 O of the surface; its sort is unchecked against measurements", "r²SCAN": 184.93, "HSE06": 184.93, "PBEsol": 184.58}], "agreement": {"margin": 0.1, "all methods": {"on_each_member's_sign": {"agree": 2, "disagree": 0}, "on_each_pair's_order": {"agree": 1, "disagree": 0}}, "HSE06 against r²SCAN": {"on_each_member's_sign": {"agree": 2, "disagree": 0}, "on_each_pair's_order": {"agree": 1, "disagree": 0}, "mean_difference": 0.01, "mean_absolute_difference_as_percent_of_the_mean_size": 0.0, "mean_absolute_difference_in_changes_between_members_as_percent_of_their_mean_size": 1.3}, "PBEsol against r²SCAN": {"on_each_member's_sign": {"agree": 2, "disagree": 0}, "on_each_pair's_order": {"agree": 1, "disagree": 0}, "mean_difference": -0.37, "mean_absolute_difference_as_percent_of_the_mean_size": 0.2, "mean_absolute_difference_in_changes_between_members_as_percent_of_their_mean_size": 2.7}}}, {"quantity": "shift from the substrate's own line, of a surface atom that the species has changed, in eV", "methods_and_checks": ["Plane-wave PAW DFT in VASP 6.6.1, as the difference of total energies with and without a core hole, corrected on a surface for the hole's periodic images. Each functional takes the same structure, which r²SCAN+rVV10 in our DFT code relaxed, mostly from a learned potential's proposal. Each element's binding energies are tied to one measured line, so the functionals' agreement on their size shows little, and it's their changes between members that test them. The runs have a frozen core, and on our test molecules r²SCAN's 2p shifts of Al, Si, P and S were on average 6 to 7% larger than all-electron PySCF's, by up to 0.6 eV, and some metals' were off by as large a share or more. A small shift whose initial- and final-state parts nearly cancel can be off by a larger one. A member with unlike atoms of an element gives the sort that its note names. Unless the quantity names an element, that atom can be of another element from one member to the next, as the one that binds comes first. Outside metals each face has its own zero, its vacuum level, so a change of binding energy between faces includes that of their potentials, and spectra wouldn't show it as it stands. Members can differ in their site and coverage, and their own records have the known errors."], "members": [{"member": "Cl", "note": "1s of surface O bonded to Hf, and to Zr of the species; its sort is unchecked against measurements", "r²SCAN": 0.39, "HSE06": 0.37, "PBEsol": 0.33}, {"member": "NMe₂", "note": "1s of surface O bonded to 2 Hf, and to Zr of the species; its sort is unchecked against measurements", "r²SCAN": 0.05, "HSE06": 0.07, "PBEsol": 0.0}], "agreement": {"margin": 0.1, "all methods": {"on_each_member's_sign": {"agree": 1, "disagree": 0, "too_close_to_tell": 1}, "on_each_pair's_order": {"agree": 1, "disagree": 0}}, "HSE06 against r²SCAN": {"on_each_member's_sign": {"agree": 1, "disagree": 0, "too_close_to_tell": 1}, "on_each_pair's_order": {"agree": 1, "disagree": 0}, "mean_difference": 0.0, "mean_absolute_difference_as_percent_of_the_mean_size": 9.1, "mean_absolute_difference_in_changes_between_members_as_percent_of_their_mean_size": 11.8}, "PBEsol against r²SCAN": {"on_each_member's_sign": {"agree": 1, "disagree": 0, "too_close_to_tell": 1}, "on_each_pair's_order": {"agree": 1, "disagree": 0}, "mean_difference": -0.055, "mean_absolute_difference_as_percent_of_the_mean_size": 25.0, "mean_absolute_difference_in_changes_between_members_as_percent_of_their_mean_size": 2.9}}}]}